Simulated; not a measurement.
{"formula": "Ce4Sb3", "space_group": "I-43d", "property": "Bader charges", "method": {"name": "r²SCAN+rVV10, with Bader's analysis of the density", "program": "our DFT code", "known_error": "In our tests on over 100 crystals, our DFT code's and VASP's mean charges of an element differed by 0.01 e in the median, and by about 0.3 e at most, in perchlorates, where our DFT code's match a calculation with all the electrons."}, "notes": ["A Bader charge is not an oxidation state: in a salt it's usually smaller, and in an alloy it also counts how the atoms share the space.", "Our own script averages the atoms' charges, and gives any maximum of the density on a bond between two like atoms of a non-metal or metalloid to those atoms.", "Electrons between the atoms, as in an electride, count as an atom's unless the density has a maximum there.", "The values leave out spin–orbit coupling.", "The remaining notes are on the crystal's structure and ground state.", "r²SCAN leaves the 4f electron of trivalent Ce at the Fermi level, which can make an insulator a metal. A partly filled 4f shell has several states in r²SCAN, and a calculation can end in one that is up to 0.1 eV per atom above the lowest.", "r²SCAN+rVV10 can give a metal moments that are too large, or that the real one lacks, and can choose the wrong order."], "caution": "The crystal's structure or ground state is in some doubt; see the notes after the results.", "structure": {"cell": {"a": 9.579}, "sites": [["Ce", "16c", 0.0721, 0.0721, 0.0721], ["Sb", "12a", 0.375, 0, 0.25]], "relaxed_in": "r²SCAN+rVV10", "starting_structure": "a calculated one from the Materials Project"}, "values": {"mean_charges_e": {"Ce": 1.28, "Sb": -1.71}, "mean_basin_volumes_Å3": {"Ce": 24.7, "Sb": 40.3}}, "ground_state": {"method": "r²SCAN+rVV10", "program": "our DFT code", "energy_above_hull_meV_per_atom": 0, "magnetic_order": "ferromagnetic", "kind_of_order_is_decided_in_this_method": false}, "notes_on_the_results": {"notes": ["The remaining notes are on the crystal's structure and ground state.", "The magnetic order is undecided, since the states that were compared may fill their orbitals differently."]}, "run_times": {"this_property": ["Our DFT code, r²SCAN+rVV10 single point with Bader charges (14 atoms, 6×6×6 k-mesh, spin-polarised): 7.2 min on 16 vCPUs (AMD EPYC)."]}}